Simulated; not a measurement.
{"property": "capture of carriers at a defect's level", "host": "wurtzite GaN", "formula": "GaN", "space_group": "P6_3mc", "defect": "Sc on a site of Ga next to an interstitial F", "symbol": "Sc_Ga–F_i", "level": "(0/-1)", "series": ["Capture at the levels of Sc_Ga–F_i in wurtzite GaN", "Capture at the (0/-1) level of Sc_Ga in wurtzite GaN, alone and with a neighbouring defect", "Capture at the (0/-1) level of F_i in wurtzite GaN, alone and with a neighbouring defect"], "method": "Every value is calculated by DFT, and not measured, in our plane-wave PAW DFT code. Each is under its method's name: the screened hybrid HSE06; DD-r²SCAN, which is r²SCAN with a share of 1/ε∞ = 0.184 of unscreened exact exchange; the middle-range hybrid HISS; or plain r²SCAN, whose gap is too narrow. The cell has 156 sites, on r²SCAN's lattice, with one mean-value k-point and smooth cutoffs centred on 510 eV (HSE06 and HISS) and 570 eV (DD-r²SCAN and r²SCAN). Each charge's start came from a search of many sites, shapes and spins in r²SCAN and HSE06, on an earlier build. HSE06 relaxed those starts. To find two states that a downhill path joins, one charge's structure is then given the other charge and relaxed. Each method relaxed both states at those spins, and followed each along the line through the minima, with closed shells kept unpolarised. Lower electronic states were searched for at both minima's structures, and not at the other points. The points take a looser SCF tolerance than the default, which moved a test's energy by under 0.2 meV. Where the carrier leaves its orbital on the defect, the difference of the two curves is extended as a straight line. Levels have Kumagai and Oba's correction (Phys. Rev. B 89, 195205), and count from that method's own band edges. The ions beyond the cell are added, as a second vibration that a point charge displaces, to the relaxation energies, Huang–Rhys factors, light, barriers and cross-sections. Cross-sections follow Alkauskas, Yan and Van de Walle (Phys. Rev. B 90, 075202), on each method's anharmonic curves. All take HSE06's electron–phonon coupling with the bands within 26 meV of the edge, uncorrected for the cell's charge, and a point charge's Sommerfeld factor at HSE06's harmonic mean mass. That analysis is by our own code. There is no spin–orbit coupling, dispersion term, vibrational entropy or narrowing of the gap by vibrations.", "lab_check": {"result": "This kind missed most of the marks that were set before it was compared with measurements. Only its levels passed. The figures are HSE06's, mostly for Si, Ge and GaN, and no gate oxide or silicon nitride was checked.", "levels": "Passed in HSE06 and DD-r²SCAN, and missed in the other two. 55 of 57 were found, and missed by 0.13 eV on average (10% of the gap), and by up to 0.67. DD-r²SCAN's missed by 0.13, HISS's by 0.18 and r²SCAN's by 0.28. Differences within a host missed by 0.14 eV, which is 90% of their mean size, though those over 0.2 eV had the right sign in 93% of pairs. The only three in oxides (Ga₂O₃ and ZnO) were all about 0.4 eV too shallow (34 to 71% of their depth). HSE06's gaps of GaN and AlN are 8% too narrow, and the other hybrids' 5 to 16% too wide. Oxides' gaps may be further off.", "relaxation_energies": "Missed. 20 were too large by 0.17 eV on average (53% of the measured mean), as an offset and not a factor, and the other hybrids' were larger still. In GaN about 0.07 eV of that comes from how the measured ones are defined. Changes within a host were good to 28%, and those over 0.1 eV had the right sign in 96% of pairs. Ten phonon energies were 37% too low, largely as they leave out the ions beyond the cell.", "light": "Missed. All 16 energies were too low, by 0.45 eV on average (17%; DD-r²SCAN's missed by 12% and HISS's by 11%) and by up to 1.3 in ZnO, though changes over 0.2 eV within a host all had the right sign. Ten widths in GaN were within 11% on average, but their order was unreliable.", "cross_sections": "Missed badly. 30 of 44 got a value. The 16 that release under three times their relaxation energy were off by a median factor of 10, and by up to 10⁵. The other 14 were off by a median factor of about 6,000, and by up to 10¹⁰ or more, nearly all too low, as were all 7 at attractive centres.", "barriers": "Missed. The cross-sections' own had a value for only 11, which missed by 0.02 eV on average, or as much as their size. Of the 16 classical barriers on the curves, 8 were under 0.1 eV, and the rest were 0.12 to 2.3 eV. So a high barrier or a small cross-section here doesn't show that the real capture is slow."}, "known_error": "A random sample, of 69 levels of 25 defects, was repeated in HSE06 in a cell about twice as large, at one k-point. In gaps over 2 eV the levels moved by 0.3% of the gap on average, the relaxation energies by 1.5% of their mean and the barriers by 5% of theirs. In narrower gaps those were 1.3%, 7% and 27%, the last mostly in a few cases. Cross-sections typically moved under twofold, but at worst by over 10⁵ (in Ge). By the later, fuller set of those repeats, about one in nine distances between the minima, and one in seven Huang–Rhys factors, moved by 10% or more. Searching 26 crossings in all coordinates changed their barriers by about 20% of their mean, and lowered 5 by over 0.1 eV. In a small cell, VASP's HSE06 repeated 172 sums of the two relaxation energies to 0.3% of their mean in the wider gaps, and to 0.5% in the narrower. In one more it ended in another electronic state, and was 55% higher. A barrier that rests on an extended curve is rough. Searching 61 defects again, with three times the random moves, found a lower state at 7 of their 183 stable charges (4%).", "definitions": "Q is the mass-weighted distance along the straight line from the higher charge's minimum (x = 0) to the lower's (x = 1). A charge's relaxation energy is its energy at the other's structure above its own minimum. Its phonon energy is from the cell's curvature along Q about that minimum, and its Huang–Rhys factor counts the phonons in its relaxation. A barrier on the curves is the least classical energy at which the two states meet, with the carrier at its band's edge. Tunnelling or a crossing off the line can make a real activation energy far lower, and a repulsive centre's field adds to it. Marcus's is (released − λ)²/4λ, for the mean relaxation energy λ, where the two are within twofold. A capture is inverted if it releases more than the final charge's relaxation energy. Light's energies are vertical ones, between the level and that band's edge. They're given where they lie in the gap and both charges keep the carrier on the defect, and don't show that it glows. A width is at half height, for a Gaussian. It takes one vibration along the line for all those in the cell, and so is narrower than they would give wherever soft and stiff ones both take part. A cross-section is for direct capture by many phonons alone, into one final structure, and is the coefficient over √(3kT/m), with the density-of-states mass. It leaves out capture through excited or hydrogen-like states, other vibrations, Auger capture and light, so a real one can be far larger. The carrier is taken to be in its band, though many oxides trap holes by themselves. A host's atom between the sites, with an empty site beside it, has sometimes just swung aside by about 1 Å, with its bonds whole. A small v is a vacancy.", "notes_with_values_in_HSE06_unless_they_name_another_method": ["Some of these results are doubtful; see the notes after them."], "band_gap_eV": {"HSE06": 3.21, "DD-r²SCAN": 3.69, "HISS": 4.06, "r²SCAN": 2.36}, "level_above_valence_band_eV": {"HSE06": 0.51, "DD-r²SCAN": 0.77, "HISS": 0.92, "r²SCAN": 0.02}, "distance_between_the_minima_u½Å": {"HSE06": 5.39, "DD-r²SCAN": 5.27, "HISS": 5.38, "r²SCAN": 5.12}, "longest_move_of_an_atom_Å": {"HSE06": 0.6, "DD-r²SCAN": 0.59, "HISS": 0.6, "r²SCAN": 0.57}, "part_of_each_relaxation_energy_from_ions_beyond_the_cell_eV": 0.14, "states": [{"charge": 0, "net_spin_μB": 1, "structure_in_HSE06": "One Sc lies 0.64 Å from a 4-fold site of Ga, with 1 F at 1.93 Å and 4 N at 2.05 to 2.46 Å. One F lies between the sites, with 1 Sc at 1.93 Å, 6 N at 2.17 to 2.77 Å and 4 Ga at 2.30 to 2.47 Å. Those two atoms are 1.93 Å apart.", "relaxation_is_a_rough_one_from_an_extended_curve_in": "HSE06, DD-r²SCAN, HISS and r²SCAN", "relaxation_energy_eV": {"HSE06": 1.07, "DD-r²SCAN": 1.12, "HISS": 1.24, "r²SCAN": 0.87}, "phonon_energy_meV": {"HSE06": 21, "DD-r²SCAN": 21, "HISS": 22, "r²SCAN": 19}, "Huang_Rhys_factor": {"HSE06": 46.0, "DD-r²SCAN": 48.0, "HISS": 51.0, "r²SCAN": 40.0}}, {"charge": -1, "net_spin_μB": 0, "structure_in_HSE06": "One Sc lies on a 4-fold site of Ga, with 1 F at 1.96 Å and 4 N at 2.09 to 2.15 Å. One F lies between the sites, with 1 Sc at 1.96 Å, 5 Ga at 2.01 to 2.60 Å and 6 N at 2.32 to 2.46 Å. Those two atoms are 1.96 Å apart. Only an atom's twelve nearest neighbours are counted, and others may be as near as the last.", "relaxation_energy_eV": {"HSE06": 2.03, "DD-r²SCAN": 2.04, "HISS": 2.12, "r²SCAN": 1.88}, "phonon_energy_meV": {"HSE06": 41, "DD-r²SCAN": 41, "HISS": 41, "r²SCAN": 40}, "Huang_Rhys_factor": {"HSE06": 48.0, "DD-r²SCAN": 48.0, "HISS": 50.0, "r²SCAN": 45.0}}], "electron_capture": {"reaction": "Sc_Ga–F_i(0) + e⁻ → Sc_Ga–F_i(-1)", "centre": "neutral", "energy_released_eV": {"HSE06": 2.7, "DD-r²SCAN": 2.92, "HISS": 3.14, "r²SCAN": 2.35}, "barrier_on_the_curves_eV": {"r²SCAN": 0.06}, "Marcus's_barrier_eV": {"HSE06": 0.21, "DD-r²SCAN": 0.29, "HISS": 0.31}, "emitted_light_eV": {"HSE06": 0.67, "DD-r²SCAN": 0.89, "HISS": 1.01, "r²SCAN": 0.46}, "its_width_at_0_K_eV": {"HSE06": 0.42, "DD-r²SCAN": 0.44, "HISS": 0.43}, "doubts_on_the_cross_section": "The coupling along the line is very weak, as it is where symmetry forbids it, so other vibrations, or a band just past the edge, may carry the capture. In r²SCAN the curves cross close to the minimum at which the coupling was taken, where a coupling that is linear in the move vanishes, so the cross-section may be off tenfold or more, mostly by being too small.", "direct_multiphonon_cross_section_at_300_K_cm²": {"HSE06": 6.4e-20, "DD-r²SCAN": 7.2e-21, "HISS": 9e-22, "r²SCAN": 4.7e-19}, "its_range_among_the_hybrids_in_decades": 1.9, "in_HSE06": {"coupling_eV_per_u½Å": 0.0021, "coupling_taken_at": "Sc_Ga–F_i(0)", "Sommerfeld_factor_at_300_K": 1.0, "coefficient_at_300_K_cm³_per_s": 1.7e-12, "cross_section_cm²": {"150 K": 2.2e-20, "450 K": 1.4e-19}, "its_activation_energy_near_300_K_eV": 0.05}}, "hole_capture": {"reaction": "Sc_Ga–F_i(-1) + h⁺ → Sc_Ga–F_i(0)", "centre": "attractive", "energy_released_eV": {"HSE06": 0.51, "DD-r²SCAN": 0.77, "HISS": 0.92, "r²SCAN": 0.02}, "barrier_rests_on_an_extended_curve_in": "HSE06, DD-r²SCAN, HISS and r²SCAN", "barrier_on_the_curves_eV": {"DD-r²SCAN": 0.05, "HISS": 0.04}, "Marcus's_barrier_eV": {"HSE06": 0.17, "DD-r²SCAN": 0.1, "HISS": 0.09}, "absorbed_light_that_frees_the_carrier_eV": {"HSE06": 2.54, "DD-r²SCAN": 2.81, "HISS": 3.04, "r²SCAN": 1.9}, "doubts_on_the_cross_section": "The coupling along the line is very weak, as it is where symmetry forbids it, so other vibrations, or a band just past the edge, may carry the capture. An attractive centre often captures much faster through its hydrogen-like states.", "direct_multiphonon_cross_section_at_300_K_cm²": {"HSE06": 5.7e-17, "DD-r²SCAN": 1.1e-15, "HISS": 1.6e-15, "r²SCAN": 3.3e-20}, "its_range_among_the_hybrids_in_decades": 1.4, "in_HSE06": {"coupling_eV_per_u½Å": 0.0023, "coupling_taken_at": "Sc_Ga–F_i(0)", "Sommerfeld_factor_at_300_K": 12.0, "coefficient_at_300_K_cm³_per_s": 5.7e-10, "cross_section_cm²": {"150 K": 8.9e-18, "450 K": 1.2e-16}, "its_activation_energy_near_300_K_eV": 0.06}}, "agreement_between_methods": {"the_level_lies": {"in the gap's lower half": "HSE06, DD-r²SCAN, HISS and r²SCAN"}, "the_lower_barrier_on_the_curves_is": {"neither, within 0.05 eV or both too high": "HSE06", "the hole's": "DD-r²SCAN and HISS", "the electron's": "r²SCAN"}, "the_electron's_capture_is": {"inverted": "HSE06, DD-r²SCAN, HISS and r²SCAN"}, "the_hole's_capture_is": {"not inverted": "HSE06, DD-r²SCAN, HISS and r²SCAN"}, "range_of_λ_among_the_hybrids_as_percent_of_its_mean": 8}, "atoms_in_HSE06": {"orbital_that_takes_the_carrier": "By Löwdin's projections at x = 0.4 and one k-point, which can make like atoms differ, it has 65% on N4 (mostly p), 8% on N8 (mostly p), 5% on F1 (mostly p) and 5% on Sc1 (mostly d), and 4% on the half of the atoms that is furthest from the defect.", "bonds_and_near_distances_that_change_most_Å_from_0_to_-1": ["N4–Sc1 3.122 → 2.146", "N5–Sc1 2.461 → 3.174", "Ga1–F1 2.300 → 2.008", "Ga2–F1 2.301 → 2.009", "N5–Ga5 2.044 → 1.962", "N2–Sc1 2.059 → 2.108"], "columns": "atom | place at x = 0, in Å from the defect's middle | move to x = 1, in Å | moments at x = 0 and 1, in μB | Bader charges likewise", "nearest_atoms": ["Sc1 | -0.54 -0.31 -0.74 | -0.05 -0.03 0.59 | 0.01 0.00 | 1.98 2.00", "F1 | 0.54 0.31 0.74 | 0.42 0.24 -0.09 | 0.08 0.00 | -0.81 -0.85", "N1 | -2.31 -1.33 -0.78 | -0.01 -0.01 -0.01 | 0.00 0.00 | -1.75 -1.76", "N2 | -0.65 1.74 -0.92 | -0.01 -0.09 0.07 | 0.00 0.00 | -1.73 -1.73", "N3 | 1.18 -1.43 -0.92 | -0.09 0.03 0.07 | 0.00 0.00 | -1.73 -1.73", "N4 | -0.69 -0.39 2.38 | -0.01 -0.01 -0.38 | 0.70 0.00 | -1.24 -1.70", "Ga1 | 0.96 2.41 -0.09 | 0.03 0.00 -0.01 | 0.00 0.00 | 1.73 1.76", "Ga2 | 2.57 -0.37 -0.09 | 0.01 0.02 -0.01 | 0.00 0.00 | 1.73 1.76", "N5 | -0.60 -0.34 -3.20 | -0.01 -0.01 -0.12 | 0.00 0.00 | -1.73 -1.70", "Ga3 | 1.03 -1.29 2.55 | -0.05 0.03 -0.06 | 0.01 0.00 | 1.72 1.68", "Ga4 | -0.60 1.54 2.56 | 0.00 -0.06 -0.06 | 0.01 0.00 | 1.72 1.68", "N6 | 2.62 -0.38 1.89 | 0.04 -0.02 0.03 | 0.00 0.00 | -1.66 -1.66", "N7 | 0.98 2.46 1.89 | 0.00 0.04 0.03 | 0.00 0.00 | -1.66 -1.66", "Ga5 | -0.61 -0.35 -5.24 | -0.01 0.00 -0.04 | 0.00 0.00 | 1.68 1.68", "N8 | -2.23 -1.29 4.49 | 0.00 0.00 0.00 | 0.07 0.00 | -1.67 -1.70"]}, "curves_in_HSE06": {"columns": "x | Q in u½Å | the cell's energy in eV above its own minimum, of Sc_Ga–F_i(0) | of Sc_Ga–F_i(-1). Brackets mark a point that the curve leaves out, as one charge's electrons are changing their state there or before it, and a dash one that wasn't obtained.", "points": ["-0.91 | -4.93 | 2.673 | 5.778", "-0.73 | -3.94 | 1.457 | 4.435", "-0.53 | -2.85 | 0.641 | 3.424", "-0.35 | -1.90 | 0.249 | 2.807", "0.00 | 0.00 | 0.000 | 1.889", "0.20 | 1.08 | 0.048 | 1.429", "0.40 | 2.16 | 0.162 | 0.973", "0.60 | 3.24 | 0.311 | 0.535", "0.80 | 4.31 | (0.453) | 0.168", "1.00 | 5.39 | (0.378) | 0.000", "1.19 | 6.44 | (0.642) | 0.263", "1.28 | 6.92 | (1.011) | 0.634", "1.40 | 7.53 | (1.824) | 1.452", "1.50 | 8.08 | (3.028) | 2.663"]}, "host_crystal": {"primitive_cell_Å": ["3.1839 0.0000 0.0000", "-1.5920 2.7574 0.0000", "0.0000 0.0000 5.1846"], "supercell_matrix": [[3, -1, 1], [-2, -3, 2], [1, -2, -2]], "nearest_image_Å": 12.6, "means_over_directions_in_r²SCAN": {"optical_permittivity": 5.43, "static_permittivity": 9.95, "mean_longitudinal_optical_phonon_meV": 91}, "masses_of_one_band_and_valley_in_HSE06": {"electron": {"density_of_states": 0.2, "harmonic_mean": 0.2}, "hole": {"density_of_states": 1.4, "harmonic_mean": 0.51}}}, "notes_on_the_results": {"notes_with_values_in_HSE06_unless_they_name_another_method": ["Sc_Ga–F_i(0) is never the lowest charge (a negative U), by at least 0.08 eV: +1 and -1 are equal at 0.59 eV from the valence band's edge.", "In HISS an atom moves by over 0.6 Å, so one straight vibration describes the change only roughly."]}, "run_times": ["HSE06 relaxation and search for lower electronic states in our DFT code, 3 runs (157 atoms): 19 to 24 s each on one H100.", "HSE06 in our DFT code: both charges' relaxations, the points of both curves, and the searches for lower electronic states (157 atoms): 199 s on one H100.", "HSE06 relaxation of the perfect supercell, and band edges in the primitive cell, in our DFT code (156 atoms): 16 s on one H200.", "HSE06 electron–phonon couplings with the band edges in our DFT code (157 atoms): 91 s on one H100.", "DD-r²SCAN in our DFT code: both charges' relaxations, the points of both curves, and the searches for lower electronic states (157 atoms): 307 s on one H100.", "DD-r²SCAN relaxation of the perfect supercell, and band edges in the primitive cell, in our DFT code (156 atoms): 23 s on one H200.", "HISS in our DFT code: both charges' relaxations, the points of both curves, and the searches for lower electronic states (157 atoms): 343 s on one H100.", "HISS relaxation of the perfect supercell, and band edges in the primitive cell, in our DFT code (156 atoms): 27 s on one H200.", "r²SCAN in our DFT code: both charges' relaxations, the points of both curves, and the searches for lower electronic states (157 atoms): 1,063 s on 32 vCPUs (AMD EPYC 9755).", "r²SCAN relaxation of the perfect supercell, and band edges in the primitive cell, in our DFT code (156 atoms): 24 s on 32 vCPUs (AMD EPYC)."]}